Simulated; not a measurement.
{"formula": "Ni2ZnAl2", "space_group": "P4/mbm", "property": "Bader charges", "method": {"name": "r²SCAN, with Bader's analysis of the density", "program": "our DFT code", "known_error": "In our tests on over 100 crystals, our DFT code's and VASP's mean charges of an element differed by 0.01 e in the median, and by about 0.3 e at most, in perchlorates, where our DFT code's match a calculation with all the electrons."}, "notes": ["A Bader charge is not an oxidation state: in a salt it's usually smaller, and in an alloy it also counts how the atoms share the space.", "Our own script averages the atoms' charges, and gives any maximum of the density on a bond between two like atoms of a non-metal or metalloid to those atoms.", "Electrons between the atoms, as in an electride, count as an atom's unless the density has a maximum there."], "structure": {"cell": {"a": 6.668, "c": 2.861}, "sites": [["Ni", "4g", 0.1449, 0.6449, 0], ["Zn", "2a", 0, 0, 0], ["Al", "4h", 0.3491, 0.8491, 0.5]], "relaxed_in": "r²SCAN", "starting_structure": "a calculated one from the Alexandria database"}, "values": {"mean_charges_e": {"Ni": -1.88, "Zn": 0.1, "Al": 1.82}, "mean_basin_volumes_Å3": {"Ni": 18.4, "Zn": 13.9, "Al": 6.4}}, "ground_state": {"method": "r²SCAN", "program": "our DFT code", "energy_above_hull_meV_per_atom": 105, "magnetic_order": "none"}, "run_times": {"this_property": ["Our DFT code, r²SCAN single point with Bader charges (10 atoms, 704 k-points): 22 s on 4 vCPUs (AMD EPYC)."]}}